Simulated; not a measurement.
{"formula": "CaLaON", "space_group": "Pbcm", "property": "electric field gradients and quadrupole couplings", "method": {"name": "r²SCAN", "program": "dft", "known_error": "In our tests on 74 crystals, 83 quadrupole couplings of various elements lay typically 10% from the measured ones, and within 25% four times in five, though small ones can be far off."}, "notes": ["The gradients are for atoms at rest. Vzz is the tensor's principal value of largest size. A coupling is the size of eQVzz/h, for the isotope's tabulated quadrupole moment Q (Stone, IAEA, INDC(NDS)-0833, 2021).", "The remaining notes are on the crystal's structure and ground state.", "The crystal's relaxation began in space group Pca2_1 with 16 atoms in the primitive cell, and ended within 0.03 Å of the higher symmetry of space group Pbcm.", "The gap in r²SCAN is typically 20 to 30% too narrow, by our tests."], "values": {"sites": {"Ca": {"Vzz_1e21_V_per_m2": 2.85, "asymmetry": 0.37, "isotope": "43Ca", "quadrupole_coupling_size_MHz": 2.81, "highest_NQR_line_MHz": 0.593}, "La": {"Vzz_1e21_V_per_m2": 13.7, "asymmetry": 0.78, "isotope": "139La", "quadrupole_coupling_size_MHz": 68.2, "highest_NQR_line_MHz": 13.7}, "O": {"Vzz_1e21_V_per_m2": 1.72, "asymmetry": 0.31, "isotope": "17O", "quadrupole_coupling_size_MHz": 1.06, "highest_NQR_line_MHz": 0.313}, "N": {"Vzz_1e21_V_per_m2": -2.04, "asymmetry": 0.33, "Vzz_axis": "along c (towards a neighbouring La)", "isotope": "14N", "quadrupole_coupling_size_MHz": 1.01, "highest_NQR_line_MHz": 0.837}}}, "structure": {"cell": {"a": 8.786, "b": 6.727, "c": 5.109}, "sites": [["Ca", "4d", 0.1149, 0.0765, 0.25], ["La", "4d", 0.3641, 0.5592, 0.25], ["O", "4d", 0.111, 0.4135, 0.25], ["N", "4d", 0.3663, 0.9185, 0.25]], "relaxed_in": "r²SCAN", "starting_structure": "a calculated one from the Open Quantum Materials Database"}, "ground_state": {"method": "r²SCAN", "program": "dft", "energy_above_hull_meV_per_atom": 106, "magnetic_order": "none"}, "notes_on_the_results": {"notes": ["By Löwdin's projections, N's p orbital along the axis of Vzz holds 1.43 electrons, and the two across it 1.38 each on average. These counts move charge from anions to cations, so they compare only between sites with like neighbours, and to about 0.03 electron. In our tests an imbalance of under 0.2 electron followed the gradient poorly."]}, "run_times": {"this_property": ["r²SCAN single point with electric field gradients (16 atoms, 120 k-points): 21 s on 4 vCPUs (Intel Xeon).", "r²SCAN single point (16 atoms, 120 k-points): 32 s on 4 vCPUs (Intel Xeon).", "Together these used 3.5 vCPU-minutes."]}}